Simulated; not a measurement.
{"formula": "YMn5Si3", "space_group": "Cmcm", "property": "altermagnetism and spin splitting", "method": {"name": "r²SCAN", "program": "The DFT code and BoltzTraP2 26.3.1", "known_error": "Its classing of a given order agreed with a second analysis for all 137 antiferromagnets in our tests, and r²SCAN overstated the largest splitting by 40% in the one metal that we set against photoemission (Yang et al., arXiv:2405.12575)."}, "notes": ["The remaining notes are on the crystal's structure and ground state.", "A non-collinear magnetic order, of which none was calculated, may be lower.", "r²SCAN can give a metal moments that are too large, or that the real one lacks, and can choose the wrong order.", "r²SCAN's large moments on Mn made several metals' volumes over 5% too large in our tests."], "caution": "The crystal's structure or ground state is in some doubt; see the notes after the results.", "structure": {"cell": {"a": 3.811, "b": 12.433, "c": 11.592}, "sites": [["Y", "4c", 0, 0.1619, 0.25], ["Mn", "4a", 0, 0, 0], ["Mn", "8f", 0, 0.1947, 0.5546], ["Mn", "8f", 0, 0.4398, 0.1428], ["Si", "4c", 0, 0.8776, 0.25], ["Si", "8f", 0, 0.3866, 0.5588]], "relaxed_in": "r²SCAN", "starting_structure": "a calculated one from the Alexandria database"}, "values": {"is_altermagnet": true, "largest_spin_moment_within_a_sphere_μB": 3.28, "wave_type": "d", "mean_splitting_in_the_top_1_eV_of_filled_states_eV": 0.023, "mean_splitting_in_the_bottom_1_eV_of_empty_states_eV": 0.027, "largest_splitting_in_those_filled_states_eV": 0.182, "largest_spin_polarisation_of_a_current_percent": 11, "is_clearly_below_other_sorts_of_order": false}, "ground_state": {"method": "r²SCAN", "program": "dft", "energy_above_hull_meV_per_atom": 107, "magnetic_order": "antiferromagnetic"}, "notes_on_the_results": {"notes": ["In the calculated order, spins are opposed in all of the Mn3–Mn3 pairs at 2.48 Å and in half of the Mn1–Mn2 pairs at 2.50 Å. An element's sites are numbered as they come in the structure. The real crystal's pattern can be another.", "It is an altermagnet, of d-wave type. No translation or inversion takes one spin's atoms to the other's, but a twofold rotation does. So the two spins' bands are split, with a sign that changes across two surfaces through Γ. Of the orders that were searched, the best that isn't an altermagnet lies 4.4 meV per Mn higher. An order that alternates from cell to cell is no altermagnet. For each of the 5 distinct ways to double the cell, the one that is most like this order was also run, with no atom moved from this order's own relaxed structure. The one that alternates across the (010) planes couldn't be compared, since a run failed or didn't keep the moments. So the altermagnet isn't ranked against other sorts of order.", "The splittings leave out spin–orbit coupling, and are between each band and the same band of the other spin at its k-point. A mean splitting is over a mesh of 251 k-points that is skewed to keep off the planes where symmetry allows no splitting. The largest splitting found in the top 1 eV of the filled states is 0.18 eV, between −1.00 and −0.82 eV from the Fermi level, at a point near k = (0, 0.5, 0.25). Bands are paired in order of energy, which understates a splitting where they cross. By BoltzTraP2, at 300 K and with one relaxation time for both spins, a current is polarised by up to 11%, one way roughly along [0 1 1] and the other way roughly along [0 1 −1]. Here k is in the reciprocal axes of the conventional cell.", "The remaining notes are on the crystal's structure and ground state.", "In its magnetic order, a distortion shifts atoms by up to 0.10 Å, which is averaged out in the structure that is given."]}, "run_times": {"this_property": ["r²SCAN single point with band energies (18 atoms, 324 k-points, bands at 125 k-points, spin-polarised): 2.2 min on 16 vCPUs (Intel Xeon).", "BoltzTraP2, band interpolation and Boltzmann transport for one spin (18 atoms, 10 bands, 214 irreducible k-points): 2 s on 16 vCPUs (Intel Xeon).", "r²SCAN single point, 6 runs (spin-polarised): from 36 s (18 atoms, 192 k-points) to 2.7 min (36 atoms, 96 k-points) on 16 vCPUs (Intel Xeon), summing to 12 min.", "Together these used 3.7 vCPU-hours."]}}